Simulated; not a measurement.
{"material": "In(101) on RuSi(110) (caesium chloride structure)", "family": "metal films on silicides and a germanide", "design": {"metal": "In(101)", "substrate": "RuSi(110)"}, "interface": "In(101) on RuSi(110) (caesium chloride structure)", "metal_structure": "body-centred tetragonal", "model": "A clean film on a clean face, at 0 K. It is strained to a common cell with at least six of its atoms to a layer, and never to a smaller one or a multiple of that, even where the two lattices match, so it usually meets the face at many different sites. The work of adhesion is the work to part them, or twice the metal's surface energy if that is less. The contact angle follows from it by the Young–Dupré equation.", "method": "r²SCAN+rVV10 with PAW at 450 eV, in the DFT code. The learned potential PET-MAD searched for the face's reconstruction and the film's placing, and DFT relaxed the lowest that it found, with the ceramic's lower half held and the film's outer layers rigid. There is no dipole correction. Each material's crystal and surface energy, and an insulator's band edges, were calculated once beforehand, and aren't among this design's timed runs.", "check_against_measurements": {"summary": "No measurement of wetting was found for these crystals, so the values are unchecked. On insulating oxides and halides, the same method's changes were 0.73 J/m² off, against 0.84 for predicting none.", "properties": {}}, "caution": "Some of these results are doubtful; see the notes after them.", "work_of_adhesion_J_per_m2": 1.03, "work_to_part_J_per_m2": 1.68, "work_to_part_before_sides_relax_J_per_m2": 1.92, "work_to_part_by_PET_MAD_J_per_m2": 1.49, "contact_angle_degrees": 0, "metal_surface_energy_J_per_m2": 0.52, "ceramic_surface_energy_mean_of_both_faces_J_per_m2": 2.08, "first_layer_above_highest_ceramic_atom_angstrom": 2.46, "first_layer_to_nearest_ceramic_atom": {"In–Si": {"least_angstrom": 2.82, "mean_angstrom": 2.93}, "In–Ru": {"least_angstrom": 2.85, "mean_angstrom": 2.95}}, "in_the_top_angstrom_of_a_cell_of_the_bare_face": "1 Si and 1 Ru", "area_angstrom2": 107.6, "film_principal_strains": [0.0316, -0.0014], "angle_as_laid_between_film_shortest_in_plane_bond_and_face_shortest_repeat_degrees": 27.2, "k_mesh": [3, 2, 1], "crystals": ["RuSi is indexed in Pm-3m, with a = 2.908 Å, as DFT relaxed it. It started from the Materials Project's entry mp-381, which PET-MAD relaxed first."], "structure_relaxed_by_PET_MAD": {"cell_angstrom": [[-8.225, 2.908, 0.0], [-4.113, -11.632, 0.0], [0.0, 0.0, 27.725]], "elements": ["Si", "Si", "Si", "Si", "Si", "Si", "Si", "Si", "Si", "Ru", "Ru", "Ru", "Ru", "Ru", "Ru", "Ru", "Ru", "Ru", "Si", "Si", "Si", "Si", "Si", "Si", "Si", "Si", "Si", "Ru", "Ru", "Ru", "Ru", "Ru", "Ru", "Ru", "Ru", "Ru", "Si", "Si", "Si", "Si", "Si", "Si", "Si", "Si", "Si", "Ru", "Ru", "Ru", "Ru", "Ru", "Ru", "Ru", "Ru", "Ru", "Si", "Si", "Si", "Si", "Si", "Si", "Si", "Si", "Si", "Ru", "Ru", "Ru", "Ru", "Ru", "Ru", "Ru", "Ru", "Ru", "In", "In", "In", "In", "In", "In", "In", "In", "In", "In", "In", "In", "In", "In", "In", "In", "In", "In", "In", "In", "In", "In", "In", "In", "In", "In", "In", "In", "In", "In", "In", "In", "In", "In", "In", "In", "In", "In", "In", "In", "In", "In", "In", "In"], "positions_angstrom": [[-6.166, -7.267, 5.5], [-10.279, -7.267, 5.5], [-6.166, -4.359, 5.5], [-10.279, -4.359, 5.5], [-6.166, -1.45, 5.5], [-2.054, -4.359, 5.5], [-6.166, -10.175, 5.5], [-6.166, 1.458, 5.5], [-2.054, -1.45, 5.5], [-4.112, -8.726, 5.63], [-8.225, -8.726, 5.63], [-4.112, -5.818, 5.63], [-8.225, -5.818, 5.63], [-4.112, -2.909, 5.63], [-8.225, -2.909, 5.63], [-8.225, 2.907, 5.63], [-4.112, -0.001, 5.63], [-8.225, -0.001, 5.63], [-4.113, -7.27, 7.602], [-8.225, -7.27, 7.602], [-4.113, -4.362, 7.602], [-8.225, -4.362, 7.602], [-4.113, -1.454, 7.602], [-8.225, -1.454, 7.602], [-4.113, -10.178, 7.602], [-4.113, 1.454, 7.602], [-8.225, 1.454, 7.602], [-6.169, -8.724, 7.602], [-10.282, -8.724, 7.602], [-6.169, -5.816, 7.602], [-10.282, -5.816, 7.602], [-6.169, -2.908, 7.602], [-2.056, -5.816, 7.602], [-2.056, 0.0, 7.602], [-6.169, 0.0, 7.602], [-2.056, -2.908, 7.602], [-6.165, -7.281, 9.682], [-10.29, -7.258, 9.697], [-6.172, -4.36, 9.656], [-10.292, -4.368, 9.695], [-6.177, -1.442, 9.679], [-2.051, -4.357, 9.689], [-6.166, -10.173, 9.685], [-6.174, 1.449, 9.688], [-2.049, -1.464, 9.694], [-4.113, -8.721, 9.676], [-8.21, -8.724, 9.657], [-4.109, -5.806, 9.632], [-8.25, -5.819, 9.653], [-4.092, -2.9, 9.647], [-8.233, -2.916, 9.634], [-0.001, 0.0, 9.634], [-4.128, 0.004, 9.656], [-8.226, -0.002, 9.674], [-4.123, -7.204, 11.667], [-8.219, -7.265, 11.652], [-4.136, -4.372, 11.631], [-8.214, -4.345, 11.647], [-4.101, -1.46, 11.65], [-8.218, -1.517, 11.664], [-4.11, -10.259, 11.686], [-8.234, -10.181, 11.659], [-8.227, 1.531, 11.694], [-6.137, -8.73, 11.753], [-10.277, -8.725, 11.693], [-6.176, -5.815, 11.666], [-10.323, -5.81, 11.775], [-6.161, -2.906, 11.662], [-10.29, -2.908, 11.706], [-2.062, -0.001, 11.693], [-6.203, 0.004, 11.752], [-2.025, -2.917, 11.758], [-22.009, -15.982, 14.128], [-18.617, -13.039, 14.108], [-17.819, -10.247, 14.123], [-19.006, -18.93, 14.168], [-19.027, -15.895, 14.121], [-15.289, -13.259, 14.159], [-14.811, -10.168, 14.129], [-16.36, -17.351, 14.207], [-21.863, -12.852, 14.172], [-20.636, -9.038, 14.252], [-18.192, -7.21, 14.172], [-20.282, -13.123, 16.789], [-18.398, -10.229, 17.015], [-16.529, -7.331, 16.827], [-18.786, -16.017, 17.036], [-16.9, -13.164, 16.768], [-15.051, -10.255, 17.038], [-17.257, -18.993, 16.818], [-15.482, -15.994, 16.883], [-13.497, -13.172, 16.911], [-19.925, -7.241, 16.822], [-22.143, -16.003, 17.042], [-21.985, -14.124, 19.526], [-20.115, -11.215, 19.526], [-18.246, -8.307, 19.526], [-20.489, -17.032, 19.526], [-18.62, -14.124, 19.526], [-16.75, -11.215, 19.526], [-14.881, -8.307, 19.526], [-17.124, -17.032, 19.526], [-15.255, -14.124, 19.526], [-13.385, -11.215, 19.526], [-23.854, -17.032, 19.526], [-20.195, -14.999, 22.225], [-18.326, -12.091, 22.225], [-16.456, -9.182, 22.225], [-18.7, -17.907, 22.225], [-16.83, -14.999, 22.225], [-14.961, -12.091, 22.225], [-13.091, -9.182, 22.225], [-15.335, -17.907, 22.225], [-21.691, -12.091, 22.225], [-19.821, -9.182, 22.225], [-22.064, -17.907, 22.225]]}, "structure_relaxed_by_DFT": {"cell_angstrom": [[-8.225, 2.908, 0.0], [-4.113, -11.632, 0.0], [0.0, 0.0, 27.725]], "elements": ["Si", "Si", "Si", "Si", "Si", "Si", "Si", "Si", "Si", "Ru", "Ru", "Ru", "Ru", "Ru", "Ru", "Ru", "Ru", "Ru", "Si", "Si", "Si", "Si", "Si", "Si", "Si", "Si", "Si", "Ru", "Ru", "Ru", "Ru", "Ru", "Ru", "Ru", "Ru", "Ru", "Si", "Si", "Si", "Si", "Si", "Si", "Si", "Si", "Si", "Ru", "Ru", "Ru", "Ru", "Ru", "Ru", "Ru", "Ru", "Ru", "Si", "Si", "Si", "Si", "Si", "Si", "Si", "Si", "Si", "Ru", "Ru", "Ru", "Ru", "Ru", "Ru", "Ru", "Ru", "Ru", "In", "In", "In", "In", "In", "In", "In", "In", "In", "In", "In", "In", "In", "In", "In", "In", "In", "In", "In", "In", "In", "In", "In", "In", "In", "In", "In", "In", "In", "In", "In", "In", "In", "In", "In", "In", "In", "In", "In", "In", "In", "In", "In", "In"], "positions_angstrom": [[-6.166, -7.267, 5.5], [-10.279, -7.267, 5.5], [-6.166, -4.359, 5.5], [-10.279, -4.359, 5.5], [-6.166, -1.45, 5.5], [-2.054, -4.359, 5.5], [-6.166, -10.175, 5.5], [-6.166, 1.458, 5.5], [-2.054, -1.45, 5.5], [-4.112, -8.726, 5.63], [-8.225, -8.726, 5.63], [-4.112, -5.818, 5.63], [-8.225, -5.818, 5.63], [-4.112, -2.909, 5.63], [-8.225, -2.909, 5.63], [-8.225, 2.907, 5.63], [-4.112, -0.001, 5.63], [-8.225, -0.001, 5.63], [-4.113, -7.27, 7.602], [-8.225, -7.27, 7.602], [-4.113, -4.362, 7.602], [-8.225, -4.362, 7.602], [-4.113, -1.454, 7.602], [-8.225, -1.454, 7.602], [-4.113, -10.178, 7.602], [-4.113, 1.454, 7.602], [-8.225, 1.454, 7.602], [-6.169, -8.724, 7.602], [-10.282, -8.724, 7.602], [-6.169, -5.816, 7.602], [-10.282, -5.816, 7.602], [-6.169, -2.908, 7.602], [-2.056, -5.816, 7.602], [-2.056, 0.0, 7.602], [-6.169, 0.0, 7.602], [-2.056, -2.908, 7.602], [-6.168, -7.279, 9.668], [-10.292, -7.264, 9.68], [-6.171, -4.363, 9.648], [-10.291, -4.368, 9.681], [-6.175, -1.448, 9.665], [-2.053, -4.363, 9.677], [-6.167, -10.179, 9.676], [-6.176, 1.448, 9.676], [-2.05, -1.465, 9.678], [-4.114, -8.723, 9.641], [-8.217, -8.726, 9.642], [-4.108, -5.807, 9.63], [-8.252, -5.823, 9.644], [-4.093, -2.903, 9.636], [-8.235, -2.92, 9.629], [0.001, -0.002, 9.629], [-4.125, 0.0, 9.643], [-8.228, -0.007, 9.641], [-4.125, -7.224, 11.678], [-8.223, -7.268, 11.67], [-4.132, -4.363, 11.674], [-8.221, -4.357, 11.675], [-4.118, -1.463, 11.672], [-8.223, -1.507, 11.681], [-4.116, -10.24, 11.698], [-8.232, -10.182, 11.672], [-8.23, 1.504, 11.704], [-6.137, -8.734, 11.686], [-10.276, -8.731, 11.67], [-6.179, -5.815, 11.64], [-10.336, -5.821, 11.713], [-6.163, -2.915, 11.633], [-10.286, -2.915, 11.681], [-2.062, -0.008, 11.667], [-6.209, -0.004, 11.69], [-2.022, -2.921, 11.701], [-22.009, -15.973, 14.135], [-18.599, -13.053, 14.112], [-17.899, -10.24, 14.136], [-18.946, -18.934, 14.168], [-19.01, -15.918, 14.122], [-15.237, -13.277, 14.209], [-14.9, -10.191, 14.12], [-16.342, -17.362, 14.252], [-21.876, -12.87, 14.196], [-20.663, -8.958, 14.284], [-18.198, -7.212, 14.16], [-20.276, -13.146, 16.83], [-18.428, -10.16, 17.033], [-16.539, -7.327, 16.821], [-18.786, -16.006, 17.047], [-16.95, -13.114, 16.811], [-15.068, -10.212, 17.055], [-17.268, -18.993, 16.832], [-15.501, -15.932, 16.889], [-13.512, -13.163, 16.935], [-19.947, -7.209, 16.816], [-22.131, -15.954, 17.061], [-21.967, -14.125, 19.589], [-20.097, -11.217, 19.589], [-18.228, -8.309, 19.589], [-20.471, -17.033, 19.589], [-18.602, -14.125, 19.589], [-16.732, -11.217, 19.589], [-14.863, -8.309, 19.589], [-17.106, -17.033, 19.589], [-15.237, -14.125, 19.589], [-13.368, -11.217, 19.589], [-23.836, -17.033, 19.589], [-20.177, -15.0, 22.288], [-18.308, -12.092, 22.288], [-16.438, -9.184, 22.288], [-18.682, -17.908, 22.288], [-16.812, -15.0, 22.288], [-14.943, -12.092, 22.288], [-13.073, -9.184, 22.288], [-15.317, -17.908, 22.288], [-21.673, -12.092, 22.288], [-19.803, -9.184, 22.288], [-22.047, -17.908, 22.288]]}, "work_of_adhesion_is_capped": "The calculated work to part is larger than the metal's own work of cohesion, so the work of adhesion is the latter. The work to part is the interface's, and a margin of under about 0.1 J/m² doesn't settle which would break first.", "notes_on_the_results": {"warnings": ["The first layer's atoms have moved sideways against one another by 0.9 Å in rms, so that layer has turned or rearranged under the rest of the film, and the results are for that structure. In PET-MAD this placing takes 1.49 J/m² to part, against a median of 1.48 for all 16.", "Relaxed from where they part, the two sides would give 1.79 J/m². The work to part is less, since a side lies lower when it's relaxed as it was first made."]}, "run_times": ["search of a film's placings with PET-MAD (116 atoms): 102 s on 16 vCPUs (AMD EPYC).", "r²SCAN+rVV10 relaxation of a slab, 5 runs (44 to 116 atoms): 89 to 261 s each on 16 vCPUs (AMD EPYC, Intel Xeon)."]}